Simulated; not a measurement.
{"material": "amorphous SiO₂/largely crystalline HfO₂ with an oxide layer of Gd, at 3.6×10¹⁴ cations/cm²", "family": "thinner and thicker dipole layers between amorphous silica and largely crystalline hafnia", "design": {"dopant": "Gd", "codopant": null, "share": 50, "cations": 4}, "added_cations_1e14_per_cm2": {"Gd": 3.63}, "method": "Learned potentials made this structure. NEP89 quenched the two films, and PET-MAD relaxed them, and then, with every mass set to 25 u, melted the middle of the stack at 5000 K, held it at 3200 K for 4.5 ps, cooled it to 1400 K in 9 ps and then to 100 K, and relaxed it. r²SCAN in VASP at 420 eV (PAW, Γ point, dipole correction) then relaxed it for up to 12 steps, towards 0.12 eV/Å. Atoms tagged 0 stayed where the potentials put them, and those tagged 2 moved as one body. A threshold shift is the vacuum step of a blank, which is the same stack with a layer of HfO₂, less this stack's. The learned potential is poor for open 4f shells, so it melted Y in place of Gd, and only the DFT relaxation tells the two apart. There Gd is trivalent, with its 4f electrons held in the core, so their levels are left out of the gap. Our DFT code has no PAW file of Eu, Gd or Yb with 4f in the core, so VASP calculated these cells. The undoped ones are our DFT code's. The blank's layer has as many cations as this one. What HSE06 adds to the blank is taken from a blank with eight. No cell was tested for whether bonds still join the silica to the hafnia.", "check_against_measurements": "At this dose the method failed its check. With La, Al and Y, mean shifts from the blank were 0.165 V off, where predicting no shift gives 0.166, though the three came out in the measured order. From the stack with no layer, which wasn't the check's zero, they were 0.05 V off. The measured values were interpolated or scaled from other doses, and the other elements and quantities are unchecked at this one. Measured with Gd alone, in other stacks: about −0.35 V from a cap of unknown dose, though +0.11 V without the gate's silicon overlayer (Caraveo-Frescas et al., Applied Physics Letters, 2012).", "limits": "There is no silicon channel, gate metal or fixed charge, and the layer was put at the interface by hand. The potentials have no explicit long-range electrostatics. PET-MAD's energies favour large dipoles more than r²SCAN's do, so it probably exaggerates differences between layers. The slab's free faces can set its gap. The melt's height is fixed by an assumed volume for each oxide, which the added thickness mostly repeats.", "note": "This is one small glass. Its step scatters from glass to glass by 0.6 to 1.2 V, depending on the layer, so only the mean of many is a prediction. A state's shares are of its weight inside VASP's PAW spheres, and another division would give other shares.", "zero_of_the_shifts": "The blank only adds HfO₂ to HfO₂, which should shift nothing, yet its vacuum step lies 0.21 ± 0.05 V from that of the stack with no layer, for an unknown cause. So the zero of these shifts is unsure by about that much, and those from the blank were mostly more negative than the measured ones.", "threshold_shift_of_all_cells_V": {"mean": -0.266, "standard_error": 0.08, "cells": 127, "mean_from_the_stack_with_no_layer": -0.051}, "r2SCAN": {"vacuum_step_hafnia_less_silica_eV": -0.866, "slab_gap_eV": 4.448, "highest_filled_state_shares": {"O": 0.93, "Si": 0.0, "Hf": 0.05, "Gd": 0.02}, "lowest_empty_state_shares": {"O": 0.18, "Si": 0.05, "Hf": 0.23, "Gd": 0.55}, "threshold_shift_V": -1.013, "largest_force_left_eV_per_angstrom": 0.229, "dopants": {"Gd": {"effective_coordination_number": 5.72, "oxygen_bond_angstrom": 2.313, "share_of_its_oxygens_on_Si": 0.24, "share_of_its_oxygens_on_Hf": 0.9}}, "Si_O_Si_bridges": 43, "oxygens_on_one_Si": 10, "O_O_bonds": 0}, "structure_from_the_learned_potentials": {"cell_angstrom": [10.5, 10.5, 28.0], "elements": "O Si Si O O Si Si O O Si O O O O O O Si Si O O O O O Si O O O O O Si O O Si Si Si O O O O O Si O Si O O Si O Si O O O O O O Si Si Si O Si O Si O O O O O Si Si Si O O O O O Hf O O O O O Hf O Hf O Hf O O O O Hf O O O O O Hf O Hf Hf O Hf O O Hf Hf O O O O Hf O O Hf O O Hf Hf O Hf Hf O Hf Hf O O O Hf O O O O Hf O Hf O O Hf Hf O O O O O O Gd O Gd O O O O Gd Gd O", "tags": "1000100101101101111100110000111110100111001011001001100111001011001001112222122121212212112222211222212112121122122112121111112121122112221111111111111111", "positions_angstrom": [[0.733, 2.269, 13.41], [0.858, 0.258, 6.573], [0.683, 7.931, 6.225], [0.767, 7.976, 7.855], [9.72, 6.762, 15.219], [5.648, 7.048, 6.48], [1.409, 3.101, 6.638], [5.915, 7.86, 11.772], [6.904, 7.275, 5.427], [4.771, 1.292, 17.896], [9.525, 1.049, 10.305], [8.52, 2.298, 8.1], [5.267, 3.51, 11.618], [5.955, 8.234, 19.191], [2.857, 6.079, 7.945], [4.825, 10.145, 11.05], [0.768, 6.011, 11.695], [6.602, 3.646, 10.754], [9.663, 6.281, 11.356], [2.242, 9.319, 9.989], [10.346, 3.455, 6.38], [1.143, 9.414, 5.691], [1.525, 2.572, 10.839], [9.318, 10.088, 10.984], [4.306, 6.373, 5.824], [8.108, 4.556, 6.879], [7.948, 8.412, 7.512], [8.141, 2.042, 5.627], [7.74, 9.723, 11.473], [8.736, 2.338, 9.733], [5.482, 2.585, 17.21], [1.606, 6.17, 10.326], [4.404, 7.143, 11.814], [8.178, 8.204, 5.891], [6.199, 9.284, 11.019], [1.36, 10.481, 8.096], [1.685, 6.778, 5.697], [3.36, 1.328, 9.692], [6.446, 9.153, 9.465], [2.645, 0.314, 12.164], [8.206, 0.493, 6.181], [6.148, 6.028, 7.628], [4.506, 4.165, 12.94], [6.993, 0.261, 7.276], [0.903, 6.98, 12.963], [3.22, 10.49, 10.692], [1.627, 2.932, 8.225], [8.802, 3.104, 6.704], [10.026, 9.142, 9.835], [5.395, 8.51, 7.209], [6.852, 3.969, 9.13], [9.466, 3.778, 10.102], [4.119, 6.692, 10.244], [9.749, 0.4, 6.695], [2.838, 5.842, 6.351], [2.505, 2.716, 9.576], [8.783, 5.213, 10.505], [7.487, 4.861, 11.43], [6.639, 9.308, 7.944], [1.596, 1.596, 6.005], [1.553, 3.108, 12.347], [2.412, 4.269, 6.065], [3.416, 8.162, 12.529], [7.392, 2.23, 10.686], [9.667, 7.594, 5.702], [8.064, 9.692, 5.186], [2.992, 5.764, 9.532], [0.899, 9.18, 8.946], [7.376, 5.182, 8.196], [8.395, 6.005, 9.144], [0.833, 4.538, 12.247], [3.302, 4.159, 9.715], [4.616, 6.596, 21.003], [4.286, 8.346, 22.814], [3.137, 10.096, 22.388], [7.095, 4.846, 22.767], [9.107, 9.239, 15.03], [9.539, 8.349, 22.811], [7.137, 10.1, 20.808], [0.865, 4.943, 19.069], [0.474, 1.346, 21.281], [8.94, 6.618, 17.972], [5.73, 4.846, 21.289], [1.011, 4.72, 15.142], [3.14, 3.096, 22.385], [1.842, 4.852, 22.764], [7.287, 4.652, 17.09], [7.143, 6.59, 20.806], [3.354, 5.194, 18.38], [6.871, 10.002, 18.68], [4.613, 3.096, 20.994], [4.612, 10.099, 21.003], [9.865, 6.6, 20.998], [1.841, 1.346, 22.754], [9.538, 4.852, 22.814], [9.872, 1.566, 17.64], [0.834, 3.075, 17.287], [8.393, 6.597, 22.391], [5.728, 1.348, 21.292], [9.536, 1.342, 22.809], [8.392, 3.097, 22.396], [5.754, 1.356, 19.245], [1.888, 3.1, 20.801], [2.334, 3.455, 18.511], [1.501, 6.65, 15.009], [7.144, 3.097, 20.809], [9.072, 3.331, 18.338], [9.864, 3.1, 21.005], [3.128, 3.379, 16.535], [2.993, 9.701, 13.837], [9.858, 10.096, 20.993], [7.097, 8.346, 22.759], [1.599, 2.771, 15.372], [1.888, 10.094, 20.8], [1.892, 6.596, 20.801], [7.107, 3.16, 18.506], [7.018, 6.518, 18.466], [4.282, 1.351, 22.813], [4.457, 8.26, 16.598], [3.14, 6.595, 22.389], [3.054, 8.514, 18.062], [1.728, 10.021, 18.657], [1.995, 6.652, 18.687], [3.381, 6.738, 15.737], [3.206, 1.32, 18.334], [2.214, 0.82, 14.976], [0.479, 4.85, 21.286], [5.814, 6.858, 16.882], [1.845, 8.348, 22.758], [10.064, 1.881, 15.679], [0.733, 8.355, 19.216], [8.392, 10.096, 22.39], [7.094, 1.351, 22.768], [9.675, 8.264, 16.744], [8.002, 8.871, 17.62], [4.285, 4.842, 22.808], [0.478, 8.35, 21.283], [5.726, 8.348, 21.289], [0.912, 6.884, 16.994], [0.67, 1.241, 19.184], [6.078, 4.839, 19.22], [7.974, 1.114, 18.075], [5.233, 10.294, 17.401], [4.532, 9.303, 14.966], [9.324, 7.859, 13.393], [1.405, 8.779, 14.675], [0.089, 0.248, 14.366], [3.033, 3.405, 13.023], [0.269, 10.062, 17.216], [10.051, 9.791, 12.388], [4.325, 5.749, 12.625], [9.773, 4.922, 16.948], [4.946, 4.692, 16.356], [5.221, 4.053, 14.344]]}, "structure_after_r2SCAN": {"cell_angstrom": [10.5, 10.5, 28.0], "elements": "O Si Si O O Si Si O O Si O O O O O O Si Si O O O O O Si O O O O O Si O O Si Si Si O O O O O Si O Si O O Si O Si O O O O O O Si Si Si O Si O Si O O O O O Si Si Si O O O O O Hf O O O O O Hf O Hf O Hf O O O O Hf O O O O O Hf O Hf Hf O Hf O O Hf Hf O O O O Hf O O Hf O O Hf Hf O Hf Hf O Hf Hf O O O Hf O O O O Hf O Hf O O Hf Hf O O O O O O Gd O Gd O O O O Gd Gd O", "tags": "1000100101101101111100110000111110100111001011001001100111001011001001112222122121212212112222211222212112121122122112121111112121122112221111111111111111", "positions_angstrom": [[0.895, 2.336, 13.421], [0.858, 0.258, 6.573], [0.683, 7.931, 6.225], [0.767, 7.976, 7.855], [10.145, 6.818, 15.238], [5.648, 7.048, 6.48], [1.409, 3.101, 6.638], [5.985, 7.826, 11.727], [6.904, 7.275, 5.427], [5.264, 1.338, 17.754], [9.584, 1.035, 10.296], [8.52, 2.298, 8.1], [5.302, 3.473, 11.551], [6.427, 8.308, 19.083], [2.857, 6.079, 7.945], [4.832, 10.117, 11.089], [0.857, 6.068, 11.681], [6.654, 3.616, 10.732], [9.737, 6.224, 11.374], [2.254, 9.299, 9.974], [10.346, 3.455, 6.38], [1.143, 9.414, 5.691], [1.592, 2.58, 10.845], [9.345, 10.084, 10.999], [4.306, 6.373, 5.824], [8.108, 4.556, 6.879], [7.948, 8.412, 7.512], [8.141, 2.042, 5.627], [7.759, 9.748, 11.447], [8.792, 2.317, 9.723], [5.963, 2.638, 17.072], [1.651, 6.214, 10.285], [4.481, 7.107, 11.784], [8.178, 8.204, 5.891], [6.23, 9.279, 11.021], [1.36, 10.481, 8.096], [1.685, 6.778, 5.697], [3.376, 1.302, 9.662], [6.431, 9.181, 9.46], [2.647, 0.284, 12.153], [8.206, 0.493, 6.181], [6.148, 6.028, 7.628], [4.64, 4.138, 12.904], [6.993, 0.261, 7.276], [1.004, 7.067, 12.922], [3.223, 10.469, 10.677], [1.627, 2.932, 8.225], [8.802, 3.104, 6.704], [10.043, 9.128, 9.851], [5.395, 8.51, 7.209], [6.852, 3.969, 9.13], [9.524, 3.756, 10.092], [4.182, 6.665, 10.217], [9.749, 0.4, 6.695], [2.838, 5.842, 6.351], [2.538, 2.708, 9.555], [8.841, 5.19, 10.509], [7.547, 4.811, 11.43], [6.639, 9.308, 7.944], [1.596, 1.596, 6.005], [1.695, 3.148, 12.338], [2.412, 4.269, 6.065], [3.522, 8.121, 12.544], [7.441, 2.203, 10.658], [9.667, 7.594, 5.702], [8.064, 9.692, 5.186], [3.028, 5.76, 9.517], [0.899, 9.18, 8.946], [7.376, 5.182, 8.196], [8.409, 5.982, 9.157], [1.065, 4.612, 12.239], [3.333, 4.152, 9.681], [5.156, 6.665, 20.867], [4.826, 8.414, 22.678], [3.678, 10.165, 22.252], [7.635, 4.915, 22.632], [9.478, 9.265, 15.115], [10.08, 8.418, 22.675], [7.678, 10.168, 20.673], [1.384, 5.013, 18.954], [1.014, 1.415, 21.146], [9.438, 6.641, 17.925], [6.271, 4.914, 21.154], [1.46, 4.792, 15.047], [3.681, 3.164, 22.25], [2.383, 4.92, 22.628], [7.776, 4.697, 16.953], [7.684, 6.659, 20.671], [3.846, 5.254, 18.265], [7.348, 10.068, 18.575], [5.154, 3.165, 20.859], [5.152, 10.168, 20.868], [10.405, 6.668, 20.862], [2.382, 1.415, 22.618], [10.079, 4.92, 22.679], [10.342, 1.616, 17.597], [1.294, 3.117, 17.212], [8.934, 6.665, 22.255], [6.269, 1.417, 21.157], [10.077, 1.411, 22.674], [8.932, 3.166, 22.26], [6.231, 1.422, 19.113], [2.428, 3.169, 20.666], [2.801, 3.52, 18.399], [1.902, 6.73, 14.906], [7.684, 3.165, 20.674], [9.533, 3.368, 18.282], [10.404, 3.169, 20.87], [3.557, 3.433, 16.446], [3.312, 9.764, 13.789], [10.398, 10.165, 20.857], [7.638, 8.415, 22.624], [2.0, 2.83, 15.289], [2.428, 10.162, 20.665], [2.433, 6.664, 20.666], [7.585, 3.227, 18.383], [7.512, 6.626, 18.365], [4.823, 1.419, 22.678], [4.908, 8.314, 16.446], [3.681, 6.664, 22.253], [3.538, 8.584, 17.92], [2.24, 10.093, 18.538], [2.497, 6.715, 18.567], [3.804, 6.804, 15.638], [3.698, 1.351, 18.2], [2.618, 0.901, 14.885], [1.019, 4.919, 21.151], [6.32, 6.975, 16.755], [2.385, 8.417, 22.622], [10.47, 1.945, 15.665], [1.238, 8.418, 19.083], [8.932, 10.164, 22.254], [7.635, 1.419, 22.633], [10.199, 8.303, 16.777], [8.551, 8.889, 17.692], [4.825, 4.911, 22.673], [1.018, 8.418, 21.147], [6.267, 8.416, 21.154], [1.406, 6.937, 16.893], [1.203, 1.314, 19.084], [6.59, 4.926, 19.085], [8.441, 1.165, 17.965], [5.735, 10.342, 17.251], [4.932, 9.338, 14.798], [9.427, 7.867, 13.488], [1.8, 8.834, 14.67], [0.418, 0.284, 14.312], [3.187, 3.356, 13.046], [0.754, 10.14, 17.147], [10.069, 9.809, 12.409], [4.37, 5.707, 12.583], [10.202, 4.937, 16.811], [5.386, 4.773, 16.28], [5.473, 4.053, 14.234]]}, "run_times": ["melt and quench of 2 cells with the learned potential PET-MAD, 64 runs (154 atoms): 1,945 to 4,539 s each on 4 vCPUs (AMD EPYC, Intel Xeon).", "r²SCAN relaxation in VASP, 128 runs (154 atoms): 628 to 22,147 s each on 16 vCPUs (AMD EPYC, Intel Xeon).", "HSE06 single point in VASP, 4 runs (154 atoms): 990 to 1,889 s each on 16 vCPUs (AMD EPYC)."]}